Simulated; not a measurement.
{"series": "Ions by the loss of H from MoHX2, in the gas", "what_changes": "the ligand X", "about": "These values are gathered from the members' own records, and the series may have further members that aren't given here. A pair of members is compared in the methods that have both. The methods disagree on it if two put it in opposite orders, each by more than any stated margin, and it's otherwise too close to tell if one is within that margin. Signs are counted likewise. A percentage is null where the mean size is within the margin. Agreement between methods doesn't show that they're right.", "quantities": [{"quantity": "the threshold at 0 K of dissociative attachment, with the electron on what is lost, in eV", "methods_and_checks": ["A threshold is the least energy that an electron has to bring for the parts at rest, with no barrier or resonance calculated, and a negative one means that the step gives out energy. Single points in PySCF, in a triple-zeta basis with diffuse functions (quadruple zeta for CCSD(T)), on ωB97X-D3(BJ) structures, with a shared spin–orbit shift and, unless the value is vertical, zero-point energy. A member may never have been made. Each ion has the lowest form that any start reached. Other isomers weren't searched for, and may lie lower. Thresholds of attachment aren't checked against measurements."], "members": [{"member": "e⁻ + MoCp2H → MoCp2 + H⁻ (X = Cp)", "ωB97M-V": 1.85, "PBE0-D3(BJ)": 1.99, "r²SCAN-D4": 1.99, "B2GP-PLYP-D3(BJ)": 2.21}, {"member": "e⁻ + Mo(EtCp)2H → Mo(EtCp)2 + H⁻ (X = EtCp, ethylcyclopentadienyl)", "ωB97M-V": 1.88, "PBE0-D3(BJ)": 1.99, "r²SCAN-D4": 1.99, "B2GP-PLYP-D3(BJ)": 2.21}, {"member": "e⁻ + Mo(iPrCp)2H → Mo(iPrCp)2 + H⁻ (X = iPrCp, isopropylcyclopentadienyl)", "ωB97M-V": 1.86, "PBE0-D3(BJ)": 1.98, "r²SCAN-D4": 1.96, "B2GP-PLYP-D3(BJ)": 2.19}, {"member": "e⁻ + MoHF2 → MoF2 + H⁻ (X = F)", "ωB97M-V": 1.94, "PBE0-D3(BJ)": 2.01, "r²SCAN-D4": 1.97, "B2GP-PLYP-D3(BJ)": 2.11, "CCSD(T)": 1.95}, {"member": "e⁻ + MoHCl2 → MoCl2 + H⁻ (X = Cl)", "ωB97M-V": 1.71, "PBE0-D3(BJ)": 1.8, "r²SCAN-D4": 1.81, "B2GP-PLYP-D3(BJ)": 1.91, "CCSD(T)": 1.74}], "agreement": {"margin": 0.05, "all methods": {"on_each_member's_sign": {"agree": 5, "disagree": 0}, "on_each_pair's_order": {"agree": 4, "disagree": 3, "too_close_to_tell": 3}}, "PBE0-D3(BJ) against ωB97M-V": {"on_each_member's_sign": {"agree": 5, "disagree": 0}, "on_each_pair's_order": {"agree": 4, "disagree": 0, "too_close_to_tell": 6}, "mean_difference": 0.106, "mean_absolute_difference_as_percent_of_the_mean_size": 5.7, "mean_absolute_difference_in_changes_between_members_as_percent_of_their_mean_size": 34.7}, "r²SCAN-D4 against ωB97M-V": {"on_each_member's_sign": {"agree": 5, "disagree": 0}, "on_each_pair's_order": {"agree": 4, "disagree": 0, "too_close_to_tell": 6}, "mean_difference": 0.096, "mean_absolute_difference_as_percent_of_the_mean_size": 5.2, "mean_absolute_difference_in_changes_between_members_as_percent_of_their_mean_size": 46.9}, "B2GP-PLYP-D3(BJ) against ωB97M-V": {"on_each_member's_sign": {"agree": 5, "disagree": 0}, "on_each_pair's_order": {"agree": 4, "disagree": 3, "too_close_to_tell": 3}, "mean_difference": 0.278, "mean_absolute_difference_as_percent_of_the_mean_size": 15.0, "mean_absolute_difference_in_changes_between_members_as_percent_of_their_mean_size": 104.1}, "CCSD(T) against ωB97M-V": {"on_each_member's_sign": {"agree": 2, "disagree": 0}, "on_each_pair's_order": {"agree": 1, "disagree": 0}, "mean_difference": 0.02, "mean_absolute_difference_as_percent_of_the_mean_size": 1.1, "mean_absolute_difference_in_changes_between_members_as_percent_of_their_mean_size": 8.7}}}, {"quantity": "the threshold at 0 K of dissociative ionisation, in eV", "methods_and_checks": ["A threshold is the least energy that an electron has to bring for the parts at rest, with no barrier or resonance calculated, and a negative one means that the step gives out energy. Single points in PySCF, in a triple-zeta basis with diffuse functions (quadruple zeta for CCSD(T)), on ωB97X-D3(BJ) structures, with a shared spin–orbit shift and, unless the value is vertical, zero-point energy. A member may never have been made. Each ion has the lowest form that any start reached. Other isomers weren't searched for, and may lie lower. The check that follows covers only the members that are marked as within it. On 16 measured thresholds of dissociative ionisation (of halomethanes, three hydrides and three carbonyls), ωB97M-V is off by a mean of 0.25 eV (2.1%), which passes the limit of 3% that was set beforehand, as do its trends."], "members": [{"member": "e⁻ + MoCp2H → MoCp2⁺ + H + 2 e⁻ (X = Cp)", "ωB97M-V": 8.48, "PBE0-D3(BJ)": 8.38, "r²SCAN-D4": 8.51, "B2GP-PLYP-D3(BJ)": 8.62}, {"member": "e⁻ + Mo(EtCp)2H → Mo(EtCp)2⁺ + H + 2 e⁻ (X = EtCp, ethylcyclopentadienyl)", "ωB97M-V": 8.29, "PBE0-D3(BJ)": 8.17, "r²SCAN-D4": 8.3, "B2GP-PLYP-D3(BJ)": 8.42}, {"member": "e⁻ + Mo(iPrCp)2H → Mo(iPrCp)2⁺ + H + 2 e⁻ (X = iPrCp, isopropylcyclopentadienyl)", "ωB97M-V": 8.24, "PBE0-D3(BJ)": 8.12, "r²SCAN-D4": 8.24, "B2GP-PLYP-D3(BJ)": 8.37}, {"member": "e⁻ + MoHF2 → MoF2⁺ + H + 2 e⁻ (X = F)", "ωB97M-V": 11.38, "PBE0-D3(BJ)": 11.37, "r²SCAN-D4": 11.54, "B2GP-PLYP-D3(BJ)": 11.36, "CCSD(T)": 11.52}, {"member": "e⁻ + MoHCl2 → MoCl2⁺ + H + 2 e⁻ (X = Cl)", "ωB97M-V": 11.16, "PBE0-D3(BJ)": 11.02, "r²SCAN-D4": 11.01, "B2GP-PLYP-D3(BJ)": 10.97, "CCSD(T)": 11.08}], "agreement": {"margin": 0.05, "all methods": {"on_each_member's_sign": {"agree": 5, "disagree": 0}, "on_each_pair's_order": {"agree": 9, "disagree": 0, "too_close_to_tell": 1}}, "PBE0-D3(BJ) against ωB97M-V": {"on_each_member's_sign": {"agree": 5, "disagree": 0}, "on_each_pair's_order": {"agree": 9, "disagree": 0, "too_close_to_tell": 1}, "mean_difference": -0.098, "mean_absolute_difference_as_percent_of_the_mean_size": 1.0, "mean_absolute_difference_in_changes_between_members_as_percent_of_their_mean_size": 3.1}, "r²SCAN-D4 against ωB97M-V": {"on_each_member's_sign": {"agree": 5, "disagree": 0}, "on_each_pair's_order": {"agree": 9, "disagree": 0, "too_close_to_tell": 1}, "mean_difference": 0.01, "mean_absolute_difference_as_percent_of_the_mean_size": 0.7, "mean_absolute_difference_in_changes_between_members_as_percent_of_their_mean_size": 7.1}, "B2GP-PLYP-D3(BJ) against ωB97M-V": {"on_each_member's_sign": {"agree": 5, "disagree": 0}, "on_each_pair's_order": {"agree": 9, "disagree": 0, "too_close_to_tell": 1}, "mean_difference": 0.038, "mean_absolute_difference_as_percent_of_the_mean_size": 1.3, "mean_absolute_difference_in_changes_between_members_as_percent_of_their_mean_size": 8.9}, "CCSD(T) against ωB97M-V": {"on_each_member's_sign": {"agree": 2, "disagree": 0}, "on_each_pair's_order": {"agree": 1, "disagree": 0}, "mean_difference": 0.03, "mean_absolute_difference_as_percent_of_the_mean_size": 1.0, "mean_absolute_difference_in_changes_between_members_as_percent_of_their_mean_size": 100.0}}}, {"quantity": "the threshold at 0 K of dissociative attachment, with the electron on what remains, in eV", "methods_and_checks": ["A threshold is the least energy that an electron has to bring for the parts at rest, with no barrier or resonance calculated, and a negative one means that the step gives out energy. Single points in PySCF, in a triple-zeta basis with diffuse functions (quadruple zeta for CCSD(T)), on ωB97X-D3(BJ) structures, with a shared spin–orbit shift and, unless the value is vertical, zero-point energy. A member may never have been made. Each ion has the lowest form that any start reached. Other isomers weren't searched for, and may lie lower. Thresholds of attachment aren't checked against measurements."], "members": [{"member": "e⁻ + MoCp2H → MoCp2⁻ + H (X = Cp)", "ωB97M-V": 2.16, "PBE0-D3(BJ)": 2.09, "r²SCAN-D4": 2.16, "B2GP-PLYP-D3(BJ)": 1.96}, {"member": "e⁻ + Mo(EtCp)2H → Mo(EtCp)2⁻ + H (X = EtCp, ethylcyclopentadienyl)", "ωB97M-V": 2.17, "PBE0-D3(BJ)": 2.08, "r²SCAN-D4": 2.14, "B2GP-PLYP-D3(BJ)": 1.93}, {"member": "e⁻ + Mo(iPrCp)2H → Mo(iPrCp)2⁻ + H (X = iPrCp, isopropylcyclopentadienyl)", "ωB97M-V": 2.11, "PBE0-D3(BJ)": 2.04, "r²SCAN-D4": 2.07, "B2GP-PLYP-D3(BJ)": 1.9}, {"member": "e⁻ + MoHF2 → MoF2⁻ + H (X = F)", "note": "The quartet of MoF2⁻ lies too close to its sextet to be sure of its spin.", "ωB97M-V": 1.42, "PBE0-D3(BJ)": 1.21, "r²SCAN-D4": 1.31, "B2GP-PLYP-D3(BJ)": 1.25, "CCSD(T)": 1.25}, {"member": "e⁻ + MoHCl2 → MoCl2⁻ + H (X = Cl)", "ωB97M-V": 0.11, "PBE0-D3(BJ)": 0.0, "r²SCAN-D4": 0.15, "B2GP-PLYP-D3(BJ)": 0.05, "CCSD(T)": 0.01}], "agreement": {"margin": 0.05, "all methods": {"on_each_member's_sign": {"agree": 4, "disagree": 0, "too_close_to_tell": 1}, "on_each_pair's_order": {"agree": 7, "disagree": 0, "too_close_to_tell": 3}}, "PBE0-D3(BJ) against ωB97M-V": {"on_each_member's_sign": {"agree": 4, "disagree": 0, "too_close_to_tell": 1}, "on_each_pair's_order": {"agree": 7, "disagree": 0, "too_close_to_tell": 3}, "mean_difference": -0.11, "mean_absolute_difference_as_percent_of_the_mean_size": 6.9, "mean_absolute_difference_in_changes_between_members_as_percent_of_their_mean_size": 6.6}, "r²SCAN-D4 against ωB97M-V": {"on_each_member's_sign": {"agree": 5, "disagree": 0}, "on_each_pair's_order": {"agree": 8, "disagree": 0, "too_close_to_tell": 2}, "mean_difference": -0.028, "mean_absolute_difference_as_percent_of_the_mean_size": 2.8, "mean_absolute_difference_in_changes_between_members_as_percent_of_their_mean_size": 7.0}, "B2GP-PLYP-D3(BJ) against ωB97M-V": {"on_each_member's_sign": {"agree": 4, "disagree": 0, "too_close_to_tell": 1}, "on_each_pair's_order": {"agree": 7, "disagree": 0, "too_close_to_tell": 3}, "mean_difference": -0.176, "mean_absolute_difference_as_percent_of_the_mean_size": 11.0, "mean_absolute_difference_in_changes_between_members_as_percent_of_their_mean_size": 8.2}, "CCSD(T) against ωB97M-V": {"on_each_member's_sign": {"agree": 1, "disagree": 0, "too_close_to_tell": 1}, "on_each_pair's_order": {"agree": 1, "disagree": 0}, "mean_difference": -0.135, "mean_absolute_difference_as_percent_of_the_mean_size": 17.6, "mean_absolute_difference_in_changes_between_members_as_percent_of_their_mean_size": 5.3}}}]}